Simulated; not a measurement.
{"formula": "RbK3Cu2P2", "space_group": "Pm", "property": "Bader charges", "method": {"name": "r²SCAN+rVV10, with Bader's analysis of the density", "program": "our DFT code", "known_error": "In our tests on over 100 crystals, our DFT code's and VASP's mean charges of an element differed by 0.01 e in the median, and by about 0.3 e at most, in perchlorates, where our DFT code's match a calculation with all the electrons."}, "notes": ["A Bader charge is not an oxidation state: in a salt it's usually smaller, and in an alloy it also counts how the atoms share the space.", "Our own script averages the atoms' charges, and gives any maximum of the density on a bond between two like atoms of a non-metal or metalloid to those atoms.", "The remaining notes are on the crystal's structure and ground state.", "The gap in r²SCAN+rVV10 is typically 20 to 30% too narrow, by our tests."], "structure": {"cell": {"a": 6.032, "b": 5.714, "c": 6.351, "beta": 106.67}, "sites": [["Rb", "1a", 0, 0, 0], ["K", "1a", 0.3456, 0, 0.6722], ["K", "1b", 0.0764, 0.5, 0.3662], ["K", "1b", 0.7354, 0.5, 0.6958], ["Cu", "2c", 0.5428, 0.251, 0.1863], ["P", "1a", 0.7605, 0, 0.4259], ["P", "1b", 0.3216, 0.5, 0.9476]], "relaxed_in": "r²SCAN+rVV10", "starting_structure": "a calculated one from the Open Quantum Materials Database"}, "values": {"mean_charges_e": {"Rb": 0.71, "K": 0.74, "Cu": -0.11, "P": -1.36}, "mean_basin_volumes_Å3": {"Rb": 27.3, "K": 22.0, "Cu": 22.5, "P": 35.6}}, "ground_state": {"method": "r²SCAN+rVV10", "program": "our DFT code", "energy_above_hull_meV_per_atom": 3, "magnetic_order": "none"}, "run_times": {"this_property": ["Our DFT code, r²SCAN+rVV10 single point with Bader charges (8 atoms, 180 k-points): 45 s on 4 vCPUs (Intel Xeon)."]}}